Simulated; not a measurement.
{"formula": "Cs3KMn2Cl8", "space_group": "P-3m1", "property": "effective masses", "method": {"name": "r²SCAN+U+rVV10 without spin–orbit coupling or phonons, as the bare bands' conductivity masses, averaged over each edge's carriers at 300 K", "program": "The DFT code and BoltzTraP2 26.3.1"}, "notes": ["A carrier's mass is the harmonic mean over directions.", "The distance to the next band is the least at one k-point, among the states within 0.1 eV of the edge.", "Spin–orbit coupling splits a degenerate valence top, and can make the holes' density-of-states mass lighter.", "The moments are held in their order, which a real crystal may have lost at 300 K. Another order, even of nearly the same energy, can halve or double a heavy mass.", "Values are capped at 50 mₑ. A heavier mass is only rough, and the interpolation's noise can make it far too light.", "These masses can depend strongly on the U, and with the same U two codes differed by a quarter in one of our tests. Real carriers in such a crystal may hop as small polarons, which are left out.", "The remaining notes are on the crystal's structure and ground state.", "In our tests on five chlorides and bromides, the gap in r²SCAN with a U was up to 1.5 eV too narrow.", "r²SCAN+U+rVV10 can choose the wrong magnetic order, or give one to a crystal that really has none."], "caution": "Some of these results are doubtful; see the notes after them.", "structure": {"cell": {"a": 7.47, "c": 9.747}, "sites": [["Cs", "1a", 0, 0, 0], ["Cs", "2d", "1/3", "2/3", 0.3821], ["K", "1b", 0, 0, 0.5], ["Mn", "2d", "1/3", "2/3", 0.8093], ["Cl", "2d", "1/3", "2/3", 0.0458], ["Cl", "6i", 0.1698, 0.8302, 0.6998]], "relaxed_in": "r²SCAN+U+rVV10 (U = 1.7 eV on Mn)", "starting_structure": "a calculated one from the Alexandria database"}, "values": {"electron_mass_mₑ": 0.58, "electron_masses_by_direction_mₑ": {"in the ab plane": 0.56, "along c": 0.62}, "electron_density_of_states_mass_mₑ": 0.56, "effective_density_of_conduction_states_at_300_K_per_cm3": 1e+19, "conduction_bottom_at": "Γ", "distance_to_the_next_conduction_band_of_its_spin_eV": 0.37, "hole_mass_mₑ": 8.2, "hole_masses_by_direction_mₑ": {"in the ab plane": 5.5, "along c": "over 50"}, "hole_density_of_states_mass_mₑ": 12, "effective_density_of_valence_states_at_300_K_per_cm3": 1e+21, "valence_top_at": "A", "distance_to_the_next_valence_band_of_its_spin_eV": 0.0}, "ground_state": {"method": "r²SCAN+U+rVV10", "program": "dft", "energy_above_hull_meV_per_atom": 66, "magnetic_order": "antiferromagnetic", "kind_of_order_is_decided_in_this_method": false}, "notes_on_the_results": {"notes": ["The valence band comes within 0.02 eV of its top at Γ too.", "Holes, whose edge lies at A: 5.50 mₑ in the ab plane and 4400 along c, with a harmonic mean of 8.25. Their band comes within 0.02 eV of that edge at Γ, where the gap counts as direct. Their density-of-states mass, with all bands and valleys, is 11.7 mₑ. Two bands of one spin meet at the edge, to within 5 meV.", "The remaining notes are on the crystal's structure and ground state.", "The magnetic order is undecided, since the lowest states are too close to rank with confidence.", "The gap depends on the order: in r²SCAN+U+rVV10 and on the same k-points, another state, with a net moment of 10.0 μB per formula unit, has a gap that is 0.06 eV narrower."], "on_the_method": {"known_error": "We have no test on magnets or on bands as narrow as its holes', whose masses depend strongly on the functional and the U, and whose real carriers often hop as small polarons."}}, "run_times": {"this_property": ["r²SCAN+U+rVV10 single point with band energies, 6 runs (14 atoms, 100 k-points, spin-polarised): from 7 s (bands at 1 k-point) to 1.7 min (bands at 320 k-points) on 16 vCPUs, summing to 4.5 min.", "BoltzTraP2, band interpolation and Boltzmann transport (14 atoms, 12 bands, 146 irreducible k-points): 5 s on 4 vCPUs (AMD EPYC).", "Together these used 72 vCPU-minutes."]}}